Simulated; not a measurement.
{"formula": "Li2CeSnS4", "space_group": "P2/m", "property": "orbital make-up of the electronic states", "method": {"name": "r²SCAN, with Löwdin's projections of the states", "program": "our DFT code", "known_error": "In our tests on 61 crystals, our DFT code and VASP agreed within 0.05 eV on a centre and 1 point on a share nine times in ten, but another choice of orbitals often changes a share by 10 to 60% of itself, and typically moves a centre by 0.1 eV, or by 0.3 for an early metal's d and 0.7 for a metal's p."}, "notes": ["Our DFT code projects the states on free atoms' orbitals, made orthogonal by Löwdin's method, and our own script averages over energy, so counts and shares are approximate.", "A shell's centre is the mean energy of the middle 80% of its filled states, over all its element's atoms, and its marks are the means around their 10% and 90% points. Its count includes its share of the bonds, so a formally empty shell has one too.", "Energies are from the Fermi level, and states are counted down to −12 eV, or −17 for Ce 5d, Sn 5s, Sn 5p and S 3p. A shell may have gaps between its marks, so its centre is a mean and needn't be a level. Weight in a distant band can pull a mark far out, and the centre too.", "Densities of states are of both spins, and are converged to about 5%, except beside narrow peaks and in dips. Those at the Fermi level are averaged over about 0.1 eV, so beside a steep edge they take in its tail.", "The rest of the states lies in shells that aren't named, such as most elements' outer s, or in no orbital, as between the atoms. Most metals' empty p shells aren't projected on, so their neighbours' counts and shares take in part of that weight.", "The d shell of Ce is wide enough to take in part of the neighbours' states, so its weight in the filled states and at the Fermi level can be too high.", "These states are calculated without spin–orbit coupling, which would split Ce 4f and Sn 5p.", "The remaining notes are on the crystal's structure and ground state.", "r²SCAN leaves the 4f electron of trivalent Ce at the Fermi level, which can make an insulator a metal. A partly filled 4f shell has several states in r²SCAN, and a calculation can end in one that is up to 0.1 eV per atom above the lowest.", "r²SCAN can give a metal moments that are too large, or that the real one lacks, and can choose the wrong order."], "caution": "The crystal's structure or ground state is in some doubt; see the notes after the results.", "structure": {"cell": {"a": 6.599, "b": 3.942, "c": 6.925, "beta": 110.49}, "sites": [["Li", "1a", 0, 0, 0], ["Li", "1f", 0, 0.5, 0.5], ["Ce", "1e", 0.5, 0.5, 0], ["Sn", "1g", 0.5, 0, 0.5], ["S", "2m", 0.2444, 0, 0.7408], ["S", "2n", 0.2432, 0.5, 0.2487]], "relaxed_in": "r²SCAN", "starting_structure": "a calculated one from the Alexandria database"}, "values": {"filled_shells": {"Ce 5d": {"electrons_per_atom": 1.9, "centre_eV": null, "lower_mark_eV": null, "upper_mark_eV": -1.6}, "Ce 4f": {"electrons_per_atom": 1.1, "centre_eV": -0.64, "lower_mark_eV": -2.6, "upper_mark_eV": 0.0}, "Sn 5s": {"electrons_per_atom": 1.6, "centre_eV": -5.88, "lower_mark_eV": -10.5, "upper_mark_eV": -0.3}, "Sn 5p": {"electrons_per_atom": 1.7, "centre_eV": null, "lower_mark_eV": null, "upper_mark_eV": -3.0}, "S 3p": {"electrons_per_atom": 4.8, "centre_eV": -2.97, "lower_mark_eV": -4.7, "upper_mark_eV": -1.8}}, "states_at_the_fermi_level_per_eV_per_atom": 0.76, "mean_states_per_eV_per_atom_in_ranges_from_the_fermi_level": {"−1.5 to 0 eV": 0.16, "−0.3 to 0 eV": 0.54, "0 to 0.3 eV": 0.39, "0 to 1.5 eV": 0.59}, "shares_at_the_fermi_level_percent": {"Ce 4f": 67, "S 3p": 17, "Sn 5s": 11, "Ce 5d": 3, "the rest": 2}, "states_at_the_fermi_level_per_eV_per_atom_of_its_element": {"Ce 5d": 0.19, "Ce 4f": 4.06, "Sn 5s": 0.66, "Sn 5p": 0.023, "S 3p": 0.25}}, "ground_state": {"method": "r²SCAN", "program": "our DFT code", "energy_above_hull_meV_per_atom": 79, "magnetic_order": "ferromagnetic", "kind_of_order_is_decided_in_this_method": false}, "notes_on_the_results": {"notes": ["Part of Ce 5d lies far down, among the s bands, which pull its lower mark down to −12.8 eV, and can pull its centre too, which comes out at −4.52 eV, so neither is given as a value.", "Part of Sn 5p lies far down, among the s bands, which pull its lower mark down to −12.9 eV, and can pull its centre too, which comes out at −5.51 eV, so neither is given as a value.", "Within 1.5 eV of the Fermi level the density of states, per eV and atom and averaged over about 0.1 eV, is highest (3.16) at the upper end of that range. Unaveraged, it is under 0.002, as in a gap or a very light band, from about −1.52 to −1.32 eV.", "The remaining notes are on the crystal's structure and ground state.", "The magnetic order is undecided, since the lowest states are too close to rank with confidence."]}, "run_times": {"this_property": ["Our DFT code, r²SCAN single point with density of states (8 atoms, 324 k-points, 1,870-point k-mesh for the density of states, spin-polarised): 77 s on 16 vCPUs (Intel Xeon)."]}}